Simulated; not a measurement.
{"formula": "GdAlO3", "space_group": "Pnma", "property": "relaxed structure and ground state", "method": {"name": "B3LYP", "program": "dft", "in_general": "The crystal is relaxed with density functional theory in a plane-wave PAW code, using B3LYP, a hybrid functional that was fitted to molecules, with a fifth of exact exchange, with spin. DFT starts from a learned potential's guess (PET-MAD or PET-OMat) where that lies near the starting structure, and from the starting structure too where the guess goes far. A few collinear magnetic orders are tried wherever a moment survives, and the relaxation keeps the starting symmetry unless such an order lowers it. All this is at 0 K, for perfectly ordered crystals, without zero-point energy, spin–orbit coupling, a Hubbard U or long-range dispersion forces. Here r²SCAN relaxes each crystal first and searches its magnetic orders. B3LYP then relaxes it again on a coarser k-mesh, and its energy is corrected to the usual mesh by the change that r²SCAN shows between the two. In HSE06, where we tested it, that leaves an error of about 2 meV per atom in an insulator, and up to 20 in a metal. Where both functionals give a crystal no moments and a gap of over 0.15 eV, and r²SCAN shows that the coarser mesh displaces its structure, that is corrected in the same way."}, "values": {"volume_Å3_per_atom": 10.62, "density_g_per_cm3": 7.26, "formation_energy_eV_per_atom": -3.582, "band_gap_eV": 7.24, "least_direct_gap_eV": 7.24, "magnetic_order": "antiferromagnetic", "net_spin_moment_μB_per_formula_unit": 0.0, "largest_atomic_spin_moment_μB": 6.87}, "structure": {"cell": {"a": 5.37, "b": 7.498, "c": 5.276}, "sites": [["Gd", "4c", 0.0445, 0.25, 0.4902], ["Al", "4a", 0, 0, 0], ["O", "4c", 0.4822, 0.25, 0.5762], ["O", "8d", 0.2118, 0.5404, 0.7124]], "relaxed_in": "B3LYP", "starting_structure": "a measured one from the Crystallography Open Database", "before_relaxation": {"space_group": "Pnma", "cell": {"a": 5.305, "b": 7.449, "c": 5.254}, "sites": [["Gd", "4c", 0.0378, 0.25, 0.4919], ["Al", "4a", 0, 0, 0], ["O", "4c", 0.4861, 0.25, 0.5721], ["O", "8d", 0.215, 0.5382, 0.7153]]}}, "measured": ["Measured at 295 K: a = 5.305 Å, b = 7.449 Å and c = 5.254 Å (Acta Crystallographica C, 2004; COD 2014561). The relaxed volume is 2.3% larger. In the measured cell, the relaxed fractional coordinates put every atom within 0.04 Å of its measured place."], "notes_on_the_results": {"notes": ["Relaxed GdAlO₃: space group Pnma, 20 atoms in the primitive cell, 10.62 Å³ per atom, 7.26 g/cm³", "Neighbours: Gd has 8 O at 2.31 to 2.63 Å [2 more O at 3.01 to 3.05 Å]. Al has 6 O (4 at 1.92 and 2 at 1.93 Å) [AlO₆ octahedron]. O1 has 2 Al at 1.92 Å (155° apart) and 2 Gd at 2.31 and 2.39 Å. O2 has 2 Al at 1.92 and 1.93 Å (155° apart) and 3 Gd (1 at 2.35, 1 at 2.52 and 1 at 2.63 Å). The shortest Gd–Al distance is 3.08 Å, Gd–Gd 3.69 Å and Al–Al 3.75 Å.", "Formation energy: −3.582 eV per atom, from ferromagnetic hcp Gd (space group P6_3/mmc), fcc Al (space group Fm-3m) and O₂ molecules.", "Magnetism: antiferromagnetic, with no net moment. Spins are opposed in all of the Gd–Gd pairs at 3.69 Å and in all at 3.78 Å. The spins form alternating (110) layers, 2.2 Å apart. The pairs that O bridges at over 140° are Gd–O–Gd at 5.09 to 5.37 Å (161 to 165°), all parallel. The moments within atomic spheres, whose radii are about 0.4 of each atom's shortest bond and so grow with it, are Gd ±6.87 μB. r²SCAN searched the magnetic orders from 13 collinear starts, and its best with opposed spins was then relaxed in B3LYP, as were parallel spins. In B3LYP it lies 1.5 meV per Gd below them. In r²SCAN itself, the best order with opposed spins lies 2.3 meV per Gd below parallel spins.", "r²SCAN had relaxed the crystal to 10.36 Å³ per atom.", "Band gap (B3LYP): 7.24 eV, direct, at Γ. On this structure r²SCAN's gap is 4.81 eV, from Γ to the zone-boundary point k = (0.5, 0, 0), and its least direct gap is 4.84 eV. Here k is in the reciprocal axes of the conventional cell."]}, "run_times": {"this_calculation": ["r²SCAN single point, 10 runs (20 atoms, spin-polarised): from 26 s (3×3×3 k-mesh) to 79 s (36 k-points, light settings) on 4 vCPUs, summing to 8.2 min.", "r²SCAN single point, 13 runs (spin-polarised): from 10 s (40 atoms, 16 k-points, light settings) to 52 s (20 atoms, 200 k-points) on 16 vCPUs, summing to 4.5 min.", "r²SCAN relaxation (20 atoms, 54 k-points, spin-polarised, 8 steps): 28 s on 16 vCPUs (AMD EPYC).", "B3LYP single point, 4 runs (20 atoms, 3×3×3 k-mesh, spin-polarised): 59 s to 3.9 min each on 16 vCPUs, summing to 9.7 min.", "PBEsol+U single point, 2 runs (20 atoms, 18 k-points, spin-polarised): 20 to 26 s each on 4 vCPUs (Intel Xeon).", "B3LYP relaxation, 2 runs (20 atoms, 3×3×3 k-mesh, spin-polarised, 6 steps): 5.1 to 8.0 min each on 16 vCPUs.", "r²SCAN single point with band energies, 2 runs (20 atoms, 200 k-points, spin-polarised): 41 s (bands at 26 k-points) and 64 s (bands at 72 k-points) on 16 vCPUs (AMD EPYC).", "B3LYP single point with band energies (20 atoms, 24 k-points, bands at 5 k-points, spin-polarised): 3.8 min on 16 vCPUs (Intel Xeon).", "Together these used 9.5 vCPU-hours."]}}